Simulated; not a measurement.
{"formula": "CaMoSiO5", "space_group": "C2/c", "property": "Bader charges", "method": {"name": "r²SCAN+U (U = 2.7 eV on Mo), with Bader's analysis of the density", "program": "our DFT code", "known_error": "In our tests on over 100 crystals, our DFT code's and VASP's mean charges of an element differed by 0.01 e in the median, and by about 0.3 e at most, in perchlorates, where our DFT code's match a calculation with all the electrons."}, "notes": ["Sites are numbered by element in the order of the structure's list, and are given only where an element's atoms differ by 0.05 e or more.", "A Bader charge is not an oxidation state: in a salt it's usually smaller, and in an alloy it also counts how the atoms share the space.", "Our own script averages the atoms' charges, and gives any maximum of the density on a bond between two like atoms of a non-metal or metalloid to those atoms.", "The remaining notes are on the crystal's structure and ground state.", "The gap in r²SCAN+U may be too narrow, but a U on Mo or W can also open a gap in a crystal that is really a metal.", "r²SCAN+U can choose the wrong magnetic order, or give one to a crystal that really has none."], "structure": {"cell": {"a": 6.664, "b": 8.866, "c": 7.207, "beta": 114.07}, "sites": [["Ca", "4e", 0, 0.3335, 0.25], ["Mo", "4a", 0, 0, 0], ["Si", "4e", 0, 0.681, 0.25], ["O", "4e", 0, 0.0755, 0.25], ["O", "8f", 0.109, 0.2167, 0.6261], ["O", "8f", 0.1786, 0.4346, 0.9099]], "relaxed_in": "r²SCAN+U (U = 2.7 eV on Mo)", "starting_structure": "a calculated one from the Alexandria database"}, "values": {"mean_charges_e": {"Ca": 1.65, "Mo": 2.41, "Si": 3.31, "O": -1.48}, "charges_of_unlike_sites_e": {"O1": -1.2, "O2": -1.55, "O3": -1.54}, "mean_basin_volumes_Å3": {"Ca": 12.2, "Mo": 10.5, "Si": 2.8, "O": 14.3}}, "ground_state": {"method": "r²SCAN+U", "program": "our DFT code", "energy_above_hull_meV_per_atom": 18, "magnetic_order": "antiferromagnetic"}, "run_times": {"this_property": ["Our DFT code, r²SCAN+U single point with Bader charges (32 atoms, 120 k-points, spin-polarised): 46 s on 16 vCPUs (AMD EPYC)."]}}